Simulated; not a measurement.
{"formula": "NaCoF3", "space_group": "Cmcm", "property": "Bader charges", "method": {"name": "r²SCAN+U (U = 2.3 eV on Co), with Bader's analysis of the density", "program": "our DFT code", "known_error": "In our tests on over 100 crystals, our DFT code's and VASP's mean charges of an element differed by 0.01 e in the median, and by about 0.3 e at most, in perchlorates, where our DFT code's match a calculation with all the electrons."}, "notes": ["A Bader charge is not an oxidation state: in a salt it's usually smaller, and in an alloy it also counts how the atoms share the space.", "Our own script averages the atoms' charges, and gives any maximum of the density on a bond between two like atoms of a non-metal or metalloid to those atoms.", "The remaining notes are on the crystal's structure and ground state.", "A real form can lie above another if it is made at high pressure or temperature. DFT can also misrank two forms, as r²SCAN puts rutile above anatase, and hcp Co above bcc.", "In our tests on five chlorides and bromides, the gap in r²SCAN with a U was up to 1.5 eV too narrow. We have tested no fluoride, whose gap may be several eV too narrow.", "r²SCAN+U can choose the wrong magnetic order, or give one to a crystal that really has none."], "structure": {"cell": {"a": 3.064, "b": 9.943, "c": 7.483}, "sites": [["Na", "4c", 0, 0.2528, 0.25], ["Co", "4a", 0, 0, 0], ["F", "4c", 0, 0.9219, 0.25], ["F", "8f", 0, 0.3696, 0.5613]], "relaxed_in": "r²SCAN+U (U = 2.3 eV on Co)", "starting_structure": "a calculated one from the Materials Project"}, "values": {"mean_charges_e": {"Na": 0.91, "Co": 1.53, "F": -0.81}, "mean_basin_volumes_Å3": {"Na": 7.8, "Co": 9.1, "F": 13.3}}, "ground_state": {"method": "r²SCAN+U", "program": "our DFT code", "energy_above_hull_meV_per_atom": 15, "magnetic_order": "antiferromagnetic"}, "notes_on_the_results": {"notes": ["The remaining notes are on the crystal's structure and ground state.", "The crystal lies 15 meV per atom above another structure of this formula, a measured one (COD 1546379) in space group Pnma."]}, "run_times": {"this_property": ["Our DFT code, r²SCAN+U single point with Bader charges (10 atoms, 400 k-points, spin-polarised): 23 s on 16 vCPUs (AMD EPYC)."]}}